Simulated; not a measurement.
{"formula": "Cd12Ge17B8O58", "space_group": "P-4", "property": "relaxed structure and ground state", "method": {"name": "vdW-DF2", "program": "VASP 6.6.1", "in_general": "The crystal is relaxed with density functional theory in VASP, a plane-wave PAW code, using vdW-DF2, a nonlocal van der Waals functional, with spin. DFT starts from a learned potential's guess (PET-MAD or PET-OMat) where that lies near the starting structure, and from the starting structure too where the guess goes far. A few collinear magnetic orders are tried wherever a moment survives, and the relaxation keeps the starting symmetry unless such an order lowers it. All this is at 0 K, for perfectly ordered crystals, without zero-point energy, spin–orbit coupling or a Hubbard U. VASP gives the energies, forces and stresses, and our own optimiser moves the atoms and the cell, with the stress corrected for the finite cutoff."}, "structure": {"cell": {"a": 15.417, "c": 4.839}, "sites": [["Cd", "4h", 0.0109, 0.3255, 0.4855], ["Cd", "4h", 0.1063, 0.8555, 0.4914], ["Cd", "4h", 0.2445, 0.6399, 0.4982], ["Ge", "1a", 0, 0, 0], ["Ge", "4h", 0.1038, 0.5153, 0.9985], ["Ge", "4h", 0.1911, 0.2818, -0.0009], ["Ge", "4h", 0.2171, 0.4232, 0.4971], ["Ge", "4h", 0.356, 0.4639, 0.9932], ["B", "4h", 0.0262, 0.1857, 0.9635], ["B", "4h", 0.117, 0.7092, 0.9762], ["O", "2g", 0, 0.5, 0.1798], ["O", "4h", 0.0208, 0.0958, 0.7992], ["O", "4h", 0.0331, 0.1788, 0.2521], ["O", "4h", 0.0503, 0.7669, 0.85], ["O", "4h", 0.1007, 0.6202, 0.8318], ["O", "4h", 0.1051, 0.2268, 0.8159], ["O", "4h", 0.1122, 0.4341, 0.729], ["O", "4h", 0.1202, 0.7075, 0.2694], ["O", "4h", 0.1429, 0.3489, 0.2653], ["O", "4h", 0.186, 0.5211, 0.2669], ["O", "4h", 0.2035, 0.7383, 0.8376], ["O", "4h", 0.2563, 0.3279, 0.7256], ["O", "4h", 0.2813, 0.5041, 0.7281], ["O", "4h", 0.3134, 0.3944, 0.2619], ["O", "4h", 0.4, 0.5587, 0.1696]], "relaxed_in": "vdW-DF2", "starting_structure": "a measured one from the Crystallography Open Database", "before_relaxation": {"space_group": "P-4", "cell": {"a": 14.928, "c": 4.697}, "sites": [["Cd", "4h", 0.0108, 0.3253, 0.4838], ["Cd", "4h", 0.1064, 0.8537, 0.4898], ["Cd", "4h", 0.2461, 0.6383, 0.4972], ["Ge", "1a", 0, 0, 0], ["Ge", "4h", 0.1045, 0.5136, 0.9999], ["Ge", "4h", 0.192, 0.2827, 0.0009], ["Ge", "4h", 0.2168, 0.4223, 0.4981], ["Ge", "4h", 0.3553, 0.4624, 0.9927], ["B", "4h", 0.0276, 0.1849, 0.9626], ["B", "4h", 0.118, 0.7074, 0.9736], ["O", "2g", 0, 0.5, 0.1767], ["O", "4h", 0.0213, 0.0948, 0.7983], ["O", "4h", 0.0342, 0.1784, 0.2575], ["O", "4h", 0.0495, 0.7655, 0.8474], ["O", "4h", 0.1024, 0.6172, 0.8295], ["O", "4h", 0.1074, 0.2267, 0.8151], ["O", "4h", 0.1132, 0.4326, 0.7297], ["O", "4h", 0.1213, 0.706, 0.2741], ["O", "4h", 0.1432, 0.3491, 0.2665], ["O", "4h", 0.1862, 0.5193, 0.2697], ["O", "4h", 0.2052, 0.7373, 0.8346], ["O", "4h", 0.257, 0.3288, 0.7271], ["O", "4h", 0.2814, 0.5031, 0.7265], ["O", "4h", 0.3128, 0.394, 0.2634], ["O", "4h", 0.3988, 0.5584, 0.1622]]}}, "values": {"volume_Å3_per_atom": 12.11, "density_g_per_cm3": 5.19, "formation_energy_eV_per_atom": -1.777, "band_gap_eV": 1.43, "least_direct_gap_eV": 1.58, "magnetic_order": "none"}, "measured": ["The calculation began from the structure of COD 4326212 (Xu et al., Inorganic Chemistry, 2011, doi:10.1021/ic2008254)."], "notes_on_the_results": {"notes": ["Relaxed Cd₁₂Ge₁₇B₈O₅₈: space group P-4, 95 atoms in the primitive cell, 12.11 Å³ per atom, 5.19 g/cm³", "Neighbours: Cd1 and Cd3 have 7 O at 2.32 to 2.76 Å [1 more O at 3.07 to 3.14 Å]. Cd2 has 8 O (7 at 2.37 to 2.57 and 1 at 2.88 Å). Ge1, Ge2, Ge3 and Ge5 have 4 O at 1.80 to 1.84 Å [GeO₄ tetrahedron, angles 104 to 122°]. Ge4 has 6 O at 1.92 to 1.98 Å [GeO₆ octahedron, angles 84 to 95°]. B1 and B2 have 4 O at 1.40 to 1.60 Å. O1 and O15 have 2 Ge at 1.82 to 1.84 Å (123 to 125° apart). O2, O5 and O6 have 1 B at 1.55 to 1.60 Å, 1 Ge at 1.80 to 1.81 Å (B–O–Ge 117 to 126°) and 2 Cd at 2.38 to 2.76 Å. O3 and O8 have 1 B at 1.40 to 1.42 Å and 3 Cd at 2.33 to 2.55 Å. O4 has 2 B at 1.49 Å (133° apart) and 2 Cd at 2.37 and 2.46 Å. O7, O9, O10, O12 and O13 have 2 Ge at 1.81 to 1.98 Å (120 to 123° apart) and 1 Cd at 2.32 to 2.57 Å. O11 has 1 B at 1.56 Å, 1 Ge at 1.81 Å (B–O–Ge 124°) and 2 Cd at 2.32 and 2.88 Å. O14 has 2 Ge at 1.81 and 1.92 Å (125° apart) and 1 Cd at 2.68 Å. The shortest Cd–B distance is 3.11 Å, Ge–Ge 3.23 Å, Cd–Cd 3.32 Å and Cd–Ge 3.37 Å.", "Formation energy: −1.777 eV per atom, from hcp Cd (space group P6_3/mmc), Ge (space group Fd-3m), α-rhombohedral B (space group R-3m) and O₂ molecules.", "Magnetism: no moments survive from a start with parallel spins.", "Band gap (vdW-DF2): 1.43 eV, indirect, from Z to Γ. The least direct gap is 1.58 eV, at Γ."]}, "run_times": {"this_calculation": ["The learned potential PET-MAD, first guess at the structure, which DFT may not use (95 atoms): 30 s on 4 vCPUs (Intel Xeon).", "VASP, vdW-DF2 single point, 2 runs (95 atoms): 21 min (4 k-points, spin-polarised, light settings) and 48 min (16 k-points) on 32 vCPUs.", "The learned potential PET-OMat, finite-difference Hessian to precondition DFT's relaxation (95 atoms): 35 s on 4 vCPUs (Intel Xeon).", "VASP, vdW-DF2 relaxation (95 atoms, 4 k-points, 4 steps): 70 min on 32 vCPUs (AMD EPYC).", "VASP, vdW-DF2 single point with band energies (95 atoms, 12 k-points, bands at 72 k-points): 2.9 h on 32 vCPUs (Intel Xeon).", "Together these used 167 vCPU-hours."]}}